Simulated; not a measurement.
{"formula": "C7H6ClNO4S", "space_group": "P-1", "property": "band gap", "method": {"name": "HSE06, without phonons or spin–orbit coupling, but for the values that name the coupling", "program": "dft", "known_error": ""}, "notes": ["Coordinates of k are in the reciprocal axes of the conventional cell."], "values": {"band_gap_eV": 3.79, "gap_type": "indirect", "valence_top_at": "zone-boundary point k = (0, 0.5, 0)", "conduction_bottom_at": "zone-boundary point k = (0.5, 0.5, 0.5)", "least_direct_gap_eV": 3.86, "least_direct_gap_at": "zone-boundary point k = (0, 0.5, −0.5)", "band_gap_with_spin_orbit_eV": 3.79}, "structure": {"cell": {"a": 6.814, "b": 8.124, "c": 8.625, "alpha": 89.23, "beta": 80.8, "gamma": 65}, "sites": [["C", "2i", 0.0152, 0.1106, 0.1626], ["C", "2i", 0.0443, 0.4349, 0.2174], ["C", "2i", 0.1274, 0.5955, 0.6982], ["C", "2i", 0.1432, 0.7558, 0.729], ["C", "2i", 0.1852, 0.1423, 0.0783], ["C", "2i", 0.1998, 0.3058, 0.1015], ["C", "2i", 0.3293, 0.8521, 0.4465], ["H", "2i", -0.0048, 1.0168, 0.8562], ["H", "2i", 0.1876, 0.984, 0.4579], ["H", "2i", 0.2461, 0.4934, 0.6102], ["H", "2i", 0.3058, 0.0419, -0.01], ["H", "2i", 0.3031, 0.7488, 0.3851], ["H", "2i", 0.4751, 0.8667, 0.3877], ["O", "2i", 0.047, 0.3169, 0.6142], ["O", "2i", 0.1435, 0.6703, 0.1563], ["O", "2i", 0.3852, 0.9331, 0.7228], ["O", "2i", 0.4371, 0.3922, 0.3765], ["N", "2i", 0.0483, 0.6079, 0.2558], ["S", "2i", 0.3778, 0.7847, 0.6369], ["Cl", "2i", 0.4136, 0.3325, 0.9878]], "relaxed_in": "r²SCAN+rVV10", "starting_structure": "a measured one from the Crystallography Open Database"}, "ground_state": {"method": "r²SCAN+rVV10", "program": "dft", "energy_above_hull_meV_per_atom": 441, "band_gap_eV": 2.92, "magnetic_order": "none"}, "notes_on_the_results": {"notes": ["Spin–orbit coupling doesn't change the gap in r²SCAN on this structure, and so is taken not to change HSE06's.", "The remaining notes are on the crystal's structure and ground state.", "Its volume ends 6% smaller than in the measured structure from which it began. The calculation leaves out thermal and zero-point expansion."]}, "run_times": {"this_property": ["HSE06 single point with band energies (40 atoms, 24 k-points, bands at 4 k-points): 29 s on 32 vCPUs (AMD EPYC).", "r²SCAN single point, 2 runs (40 atoms): 9 s (24 k-points) and 16 s (120 k-points) on 16 vCPUs (AMD EPYC).", "r²SCAN single point with band energies, 3 runs (40 atoms, 24 k-points): from 10 s (bands at 15 k-points) to 21 s (bands at 117 k-points) on 16 vCPUs (AMD EPYC), summing to 45 s.", "r²SCAN+SOC single point with band energies (40 atoms, 24 k-points, with a search for the band edges over many further k-points): 22 s on 16 vCPUs (AMD EPYC).", "Together these used 40 vCPU-minutes.", "Of these, the runs added for a study of the band edges with spin–orbit coupling (methods run: r²SCAN, r²SCAN+SOC) used 25 vCPU-minutes.", "A calculation may also rest on runs that weren't added for it."]}}